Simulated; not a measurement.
{"formula": "Pd4Cu3Ag2", "space_group": "C2/m", "property": "Bader charges", "method": {"name": "r²SCAN, with Bader's analysis of the density", "program": "our DFT code", "known_error": "In our tests on over 100 crystals, our DFT code's and VASP's mean charges of an element differed by 0.01 e in the median, and by about 0.3 e at most, in perchlorates, where our DFT code's match a calculation with all the electrons."}, "notes": ["A Bader charge is not an oxidation state: in a salt it's usually smaller, and in an alloy it also counts how the atoms share the space.", "Our own script averages the atoms' charges, and gives any maximum of the density on a bond between two like atoms of a non-metal or metalloid to those atoms.", "Electrons between the atoms, as in an electride, count as an atom's unless the density has a maximum there."], "structure": {"cell": {"a": 8.565, "b": 3.945, "c": 8.095, "beta": 109.24}, "sites": [["Pd", "4i", 0.0181, 0, 0.3432], ["Pd", "4i", 0.3393, 0, 0.1125], ["Cu", "2a", 0, 0, 0], ["Cu", "4i", 0.3436, 0, 0.4426], ["Ag", "4i", 0.3218, 0, 0.7682]], "relaxed_in": "r²SCAN", "starting_structure": "a calculated one from the Alexandria database"}, "values": {"mean_charges_e": {"Pd": -0.21, "Cu": 0.24, "Ag": 0.06}, "mean_basin_volumes_Å3": {"Pd": 16.0, "Cu": 11.7, "Ag": 15.2}}, "ground_state": {"method": "r²SCAN", "program": "our DFT code", "energy_above_hull_meV_per_atom": 57, "magnetic_order": "none"}, "run_times": {"this_property": ["Our DFT code, r²SCAN single point with Bader charges (9 atoms, 675 k-points): 23 s on 16 vCPUs (AMD EPYC)."]}}